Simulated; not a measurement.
{"material": "Zr₃Si₂ on 3C-SiC(001)", "family": "contacts to silicon carbide", "design": {"semiconductor": "3C-SiC", "face": "(001)", "contact": "Zr3Si2"}, "name": "Zr₃Si₂ on 3C-SiC(001)", "semiconductor": "3C-SiC", "semiconductor_face": "(001)", "contact": "Zr3Si2", "contact_structure": "U₃Si₂ type", "contact_space_group": "P4/mbm", "spin": "none, so any magnetic order is left out", "terminating_element": null, "segregated_element": null, "method": "Periodic cells of alternating semiconductor and contact, each with two interfaces and its own orientation of the contact, which takes the strain. The learned potential PET-MAD chose each cell's endings and arrangement. Our DFT code then relaxed all but the semiconductor's middle in r²SCAN (PAW, 480 eV). A barrier joins r²SCAN's Fermi level to the bulk's HSE06 band edges through the electrostatic potential in that middle, with spin–orbit coupling in the valence edge. It and the interface energy are means of the cell's two interfaces. The interface energy is against the bulk semiconductor and the strained contact, whose strain energy is the learned potential's, at the chemical potentials given, which are in the middle of any range that is left free, and against the pure element for any added atoms. That with no reservoir has each cell at the potentials that favour it least, of those that the two crystals allow. A relaxation has settled once its forces are under 0.12 eV/Å and the next step promises under 0.03 eV, or once they are under 0.35 eV/Å and two steps have gained under 0.03 eV.", "check_against_measurements": {"summary": "This method failed its comparison with measurements on such contacts. Against 8 published barriers of cleanly laid or reacted contacts on bare 6H-SiC, it was 0.39 eV off (root mean square), and 0.18 eV too high on average. Seven more, on oxygen-covered 3C-SiC, were 0.71 eV too low. Over all 15, the difference between two contacts was 0.51 eV off, which is worse than the 0.41 eV of predicting none, and had the right sign in only 12 of 23 pairs that differ by 0.2 eV or more. Most compounds, and interface energies, are unchecked. The calculated gaps are 0.11 to 0.14 eV under the measured ones in Hara's thesis (Kyoto University). So these values are this method's, and aren't known to be a real contact's.", "properties": {}}, "notes": ["with one cell, the barrier is that of the arrangement found, and another search could give a different one", "every interface is clean and at 0 K; the search lets the outer 3 to 4 Å of each crystal mix, which for a reactive metal can take up most or all of the contact, as that may be only 11 Å thick", "the search is short and can miss the lowest arrangement, and the barriers have no image lowering or band bending", "the k-mesh is shifted to leave out the zone's centre, so states at a band's very edge aren't sampled; a negative barrier means that the Fermi level lies in the band, and its size is rough", "VASP supplied the band edges' small steps from the k-mesh to the true extrema, and the spin–orbit shift"], "electron_barrier_eV": 0.74, "hole_barrier_eV": 1.48, "hse06_band_gap_eV": 2.22, "interface_energy_J_per_m2": 1.65, "interface_energy_with_no_reservoir_J_per_m2": 1.98, "values_are": "means over the cells", "cells_without_a_result": 0, "barrier_standard_error_eV": 0.27, "barrier_standard_error_is": "from the 0.27 eV by which such a contact's cells usually scatter", "chemical_potentials_against_the_elements_eV": {"Si": -0.36, "C": -0.36, "Zr": -1.32}, "cells": [{"contact_face": "(001)", "contact_strains_percent": [-3.1, -3.1], "area_angstrom2": 47.4, "formula": "C50Si70Zr22", "electron_barrier_eV": 0.74, "hole_barrier_eV": 1.48, "interface_energy_J_per_m2": 1.65, "rough_electron_barriers_at_the_semiconductors_upper_and_lower_faces_from_the_field_in_its_middle_eV": [0.91, 0.57], "k_mesh": [4, 4, 1], "largest_force_eV_per_angstrom": 0.036, "relaxation_settled": true, "thickest_mixed_layer_angstrom": 0.0, "contact_atoms": 34, "contact_atoms_over_3.6_angstrom_from_the_semiconductors": 23, "structure_from_the_learned_potential": {"lattice_angstrom": [[3.079, 6.157, 0.0], [-6.157, 3.079, 0.0], [-1.559, -1.449, 38.215]], "species": ["Zr", "Zr", "Si", "Si", "Si", "Si", "Zr", "Zr", "Zr", "Zr", "Si", "Si", "Si", "Si", "Si", "Si", "Si", "C", "C", "C", "C", "C", "Si", "Si", "Si", "Si", "Si", "C", "C", "C", "C", "C", "Si", "Si", "Si", "Si", "Si", "C", "C", "C", "C", "C", "Si", "Si", "Si", "Si", "Si", "C", "C", "C", "C", "C", "Si", "Si", "Si", "Si", "Si", "C", "C", "C", "C", "C", "Si", "Si", "Si", "Si", "Si", "C", "C", "C", "C", "C", "Si", "Si", "Si", "Si", "Si", "C", "C", "C", "C", "C", "Si", "Si", "Si", "Si", "Si", "C", "C", "C", "C", "C", "Si", "Si", "Si", "Si", "Si", "C", "C", "C", "C", "C", "Si", "Si", "Si", "Si", "Si", "C", "C", "C", "C", "C", "Si", "Si", "Si", "Si", "Si", "Si", "Zr", "Zr", "Zr", "Zr", "Si", "Si", "Si", "Si", "Zr", "Zr", "Zr", "Zr", "Zr", "Zr", "Si", "Si", "Si", "Si", "Zr", "Zr", "Zr", "Zr", "Zr", "Zr"], "cartesian_positions_angstrom": [[1.586, 6.062, -14.934], [-3.034, 4.526, -14.786], [-1.117, 6.463, -14.776], [-4.949, 2.588, -14.763], [-1.104, 2.611, -14.762], [1.19, 3.365, -14.759], [-0.463, 4.577, -12.888], [0.539, 1.431, -12.874], [-3.049, 7.104, -12.877], [-2.999, 1.914, -12.854], [1.617, 6.041, -12.255], [-3.031, 4.502, -11.973], [-1.411, 7.708, -10.464], [-1.524, 1.585, -10.416], [1.275, 4.592, -10.369], [-4.758, 4.605, -10.303], [-1.357, 4.627, -10.265], [1.522, 6.167, -9.296], [-1.522, 6.204, -9.268], [-4.624, 3.049, -9.267], [1.527, 3.079, -9.253], [-1.523, 3.081, -9.223], [-3.069, 6.177, -8.195], [-3.092, 9.213, -8.196], [-3.085, 3.077, -8.176], [0.005, 6.187, -8.167], [-0.001, 3.074, -8.133], [-3.08, 4.629, -7.103], [-3.085, 7.696, -7.085], [-0.0, 1.52, -7.082], [0.002, 4.632, -7.077], [-3.078, 1.552, -7.07], [-4.615, 4.615, -5.996], [-1.544, 4.626, -5.995], [-1.543, 7.7, -5.99], [1.54, 4.62, -5.987], [-1.538, 1.54, -5.985], [-4.617, 3.08, -4.9], [1.538, 3.077, -4.903], [1.54, 6.158, -4.897], [-1.539, 3.084, -4.903], [-1.542, 6.16, -4.901], [0.0, 6.157, -3.81], [-3.079, 3.079, -3.81], [-3.079, 6.157, -3.81], [0.0, 0.0, -3.81], [0.0, 3.079, -3.81], [-3.079, 1.539, -2.721], [-3.079, 4.618, -2.721], [-3.079, 7.696, -2.721], [0.0, 1.539, -2.721], [0.0, 4.618, -2.721], [1.539, 4.618, -1.633], [-1.539, 1.539, -1.633], [-1.539, 4.618, -1.633], [-1.539, 7.696, -1.633], [-4.618, 4.618, -1.633], [1.539, 6.157, -0.544], [-1.539, 3.079, -0.544], [-1.539, 6.157, -0.544], [-4.618, 3.079, -0.544], [1.539, 3.079, -0.544], [-3.079, 6.157, 0.544], [0.0, 0.0, 0.544], [0.0, 3.079, 0.544], [0.0, 6.157, 0.544], [-3.079, 3.079, 0.544], [-3.079, 7.696, 1.633], [0.0, 1.539, 1.633], [0.0, 4.618, 1.633], [-3.079, 1.539, 1.633], [-3.079, 4.618, 1.633], [-1.539, 4.618, 2.721], [-1.539, 7.696, 2.721], [-4.618, 4.618, 2.721], [1.539, 4.618, 2.721], [-1.539, 1.539, 2.721], [-1.539, 6.157, 3.81], [-4.618, 3.079, 3.81], [1.539, 3.079, 3.81], [1.539, 6.157, 3.81], [-1.539, 3.079, 3.81], [0.0, 3.076, 4.899], [0.0, 6.157, 4.899], [-3.078, 3.078, 4.901], [-3.078, 6.155, 4.902], [0.001, -0.003, 4.901], [-0.0, 4.616, 5.984], [-0.001, 1.535, 5.989], [-3.077, 1.54, 5.99], [-3.075, 7.693, 5.992], [-3.082, 4.617, 5.992], [1.538, 4.612, 7.077], [-1.537, 4.616, 7.078], [-1.539, 1.535, 7.083], [-4.624, 4.612, 7.088], [-1.533, 7.695, 7.088], [-1.542, 3.08, 8.165], [1.543, 6.146, 8.166], [1.525, 3.076, 8.169], [-1.523, 6.151, 8.169], [-4.617, 3.075, 8.189], [-3.078, 6.153, 9.234], [-3.066, 3.076, 9.274], [0.023, 6.136, 9.275], [-0.021, 3.088, 9.275], [3.068, 6.149, 9.274], [-3.058, 4.632, 10.333], [-3.098, 7.673, 10.336], [-3.044, 1.529, 10.345], [-0.034, 1.539, 10.345], [0.001, 4.612, 10.398], [-4.62, 4.772, 11.356], [-1.535, 7.53, 11.358], [-1.556, 4.687, 11.537], [1.555, 4.537, 11.54], [-1.54, 1.538, 11.544], [-4.595, 3.074, 13.067], [-4.68, 5.737, 13.882], [-1.429, 6.568, 13.883], [2.006, 6.065, 13.897], [-1.963, 3.163, 13.9], [-0.373, 1.909, 15.754], [0.419, 7.319, 15.758], [-3.422, 7.297, 15.761], [-2.69, 5.007, 15.763], [-4.596, 3.076, 15.798], [0.023, 4.614, 15.931], [-4.657, 5.604, 17.699], [-1.453, 6.702, 17.698], [2.115, 6.093, 17.696], [-2.065, 3.137, 17.698], [-3.433, 7.281, 19.612], [-0.387, 1.916, 19.613], [0.436, 7.313, 19.613], [-2.675, 5.025, 19.614], [0.025, 4.614, 19.611], [-4.594, 3.076, 19.616], [-4.659, 5.606, 21.531], [-1.448, 6.703, 21.529], [2.114, 6.09, 21.531], [-2.061, 3.139, 21.529]]}, "structure_relaxed_in_r2scan": {"lattice_angstrom": [[3.079, 6.157, 0.0], [-6.157, 3.079, 0.0], [-1.598, -1.419, 38.114]], "species": ["Zr", "Zr", "Si", "Si", "Si", "Si", "Zr", "Zr", "Zr", "Zr", "Si", "Si", "Si", "Si", "Si", "Si", "Si", "C", "C", "C", "C", "C", "Si", "Si", "Si", "Si", "Si", "C", "C", "C", "C", "C", "Si", "Si", "Si", "Si", "Si", "C", "C", "C", "C", "C", "Si", "Si", "Si", "Si", "Si", "C", "C", "C", "C", "C", "Si", "Si", "Si", "Si", "Si", "C", "C", "C", "C", "C", "Si", "Si", "Si", "Si", "Si", "C", "C", "C", "C", "C", "Si", "Si", "Si", "Si", "Si", "C", "C", "C", "C", "C", "Si", "Si", "Si", "Si", "Si", "C", "C", "C", "C", "C", "Si", "Si", "Si", "Si", "Si", "C", "C", "C", "C", "C", "Si", "Si", "Si", "Si", "Si", "C", "C", "C", "C", "C", "Si", "Si", "Si", "Si", "Si", "Si", "Zr", "Zr", "Zr", "Zr", "Si", "Si", "Si", "Si", "Zr", "Zr", "Zr", "Zr", "Zr", "Zr", "Si", "Si", "Si", "Si", "Zr", "Zr", "Zr", "Zr", "Zr", "Zr"], "cartesian_positions_angstrom": [[1.621, 6.032, -14.886], [-3.002, 4.498, -14.774], [-1.074, 6.431, -14.784], [-4.913, 2.56, -14.764], [-1.073, 2.579, -14.766], [1.214, 3.334, -14.766], [-0.446, 4.561, -12.886], [0.568, 1.41, -12.868], [-3.024, 7.066, -12.898], [-2.958, 1.877, -12.836], [1.653, 6.006, -12.247], [-3.009, 4.473, -12.008], [-1.3, 7.724, -10.447], [-1.609, 1.567, -10.383], [1.202, 4.599, -10.375], [-4.743, 4.606, -10.315], [-1.387, 4.616, -10.263], [1.502, 6.152, -9.272], [-1.522, 6.203, -9.271], [-4.618, 3.056, -9.264], [1.528, 3.087, -9.269], [-1.53, 3.072, -9.215], [-3.073, 6.186, -8.198], [-3.093, 9.207, -8.199], [-3.087, 3.084, -8.159], [-0.006, 6.18, -8.144], [-0.002, 3.067, -8.135], [-3.08, 4.638, -7.098], [-3.084, 7.697, -7.082], [-0.001, 1.517, -7.086], [-0.001, 4.623, -7.072], [-3.082, 1.551, -7.062], [-4.617, 4.617, -5.996], [-1.545, 4.624, -5.99], [-1.546, 7.7, -5.986], [1.539, 4.619, -5.987], [-1.538, 1.539, -5.986], [-4.617, 3.082, -4.9], [1.538, 3.077, -4.903], [1.54, 6.157, -4.898], [-1.539, 3.082, -4.902], [-1.542, 6.16, -4.899], [0.0, 6.157, -3.81], [-3.079, 3.079, -3.81], [-3.079, 6.157, -3.81], [0.0, 0.0, -3.81], [0.0, 3.079, -3.81], [-3.079, 1.539, -2.721], [-3.079, 4.618, -2.721], [-3.079, 7.696, -2.721], [0.0, 1.539, -2.721], [0.0, 4.618, -2.721], [1.539, 4.618, -1.633], [-1.539, 1.539, -1.633], [-1.539, 4.618, -1.633], [-1.539, 7.696, -1.633], [-4.618, 4.618, -1.633], [1.539, 6.157, -0.544], [-1.539, 3.079, -0.544], [-1.539, 6.157, -0.544], [-4.618, 3.079, -0.544], [1.539, 3.079, -0.544], [-3.079, 6.157, 0.544], [0.0, 0.0, 0.544], [0.0, 3.079, 0.544], [0.0, 6.157, 0.544], [-3.079, 3.079, 0.544], [-3.079, 7.696, 1.633], [0.0, 1.539, 1.633], [0.0, 4.618, 1.633], [-3.079, 1.539, 1.633], [-3.079, 4.618, 1.633], [-1.539, 4.618, 2.721], [-1.539, 7.696, 2.721], [-4.618, 4.618, 2.721], [1.539, 4.618, 2.721], [-1.539, 1.539, 2.721], [-1.539, 6.157, 3.81], [-4.618, 3.079, 3.81], [1.539, 3.079, 3.81], [1.539, 6.157, 3.81], [-1.539, 3.079, 3.81], [0.0, 3.077, 4.901], [0.0, 6.158, 4.901], [-3.078, 3.079, 4.903], [-3.078, 6.157, 4.902], [0.0, -0.002, 4.903], [0.001, 4.618, 5.984], [-0.001, 1.537, 5.991], [-3.076, 1.541, 5.991], [-3.075, 7.694, 5.993], [-3.08, 4.619, 5.993], [1.538, 4.616, 7.078], [-1.535, 4.618, 7.078], [-1.538, 1.538, 7.086], [-4.622, 4.617, 7.086], [-1.532, 7.696, 7.086], [-1.541, 3.085, 8.168], [1.544, 6.149, 8.168], [1.526, 3.082, 8.171], [-1.522, 6.152, 8.171], [-4.616, 3.078, 8.18], [-3.076, 6.156, 9.232], [-3.07, 3.082, 9.267], [0.024, 6.141, 9.275], [-0.02, 3.093, 9.275], [3.074, 6.152, 9.267], [-3.068, 4.635, 10.333], [-3.084, 7.677, 10.333], [-3.045, 1.538, 10.343], [-0.028, 1.538, 10.344], [0.002, 4.616, 10.407], [-4.627, 4.768, 11.361], [-1.525, 7.542, 11.361], [-1.563, 4.662, 11.526], [1.568, 4.571, 11.527], [-1.537, 1.537, 11.531], [-4.602, 3.076, 13.098], [-4.671, 5.72, 13.91], [-1.452, 6.588, 13.91], [2.0, 6.052, 13.899], [-1.969, 3.181, 13.906], [-0.379, 1.918, 15.76], [0.415, 7.313, 15.759], [-3.431, 7.296, 15.766], [-2.692, 5.015, 15.772], [-4.602, 3.076, 15.813], [0.016, 4.617, 15.886], [-4.658, 5.614, 17.665], [-1.463, 6.7, 17.663], [2.105, 6.089, 17.661], [-2.065, 3.138, 17.661], [-3.438, 7.288, 19.564], [-0.39, 1.921, 19.562], [0.43, 7.306, 19.563], [-2.679, 5.023, 19.558], [0.021, 4.616, 19.528], [-4.6, 3.076, 19.577], [-4.659, 5.617, 21.456], [-1.46, 6.691, 21.453], [2.109, 6.098, 21.46], [-2.071, 3.132, 21.448]]}}], "notes_on_the_results": {"notes": ["the search could add or remove atoms at the chemical potentials given, as if from a reservoir, and the interface energy includes what that gained; had the two crystals been their only source, with pure elements left over, the same cells would give 1.98 J/m², or less if those elements reacted in turn"]}, "run_times": ["structure search with the learned potential PET-MAD (142 atoms): 663 s on 16 vCPUs (AMD EPYC).", "r²SCAN relaxation in our DFT code (142 atoms): 76 s on 16 vCPUs (AMD EPYC).", "r²SCAN single point in our DFT code (142 atoms): 379 s on 16 vCPUs (Intel Xeon)."]}